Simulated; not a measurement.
{"formula": "MgTi2O5", "space_group": "P2_1", "property": "band gap", "method": {"name": "HSE06, without phonons or spin–orbit coupling, but for the values that name the coupling", "program": "dft"}, "notes": ["Coordinates of k are in the reciprocal axes of the conventional cell."], "values": {"band_gap_eV": 4.63, "gap_type": "indirect", "valence_top_at": "Γ", "conduction_bottom_at": "zone-boundary point k = (0.5, 0, −0.5)", "least_direct_gap_eV": 4.7, "least_direct_gap_at": "Γ", "band_gap_with_spin_orbit_eV": 4.63}, "measured": ["Measured on MgTi2O5 (Cmcm): band gap 3.6 eV (298 K).", "Measured on MgTi2O5 (pseudobrookite, Cmcm): band gap 3.4 eV."], "structure": {"cell": {"a": 5.215, "b": 9.976, "c": 10.534, "beta": 96.55}, "sites": [["Mg", "2a", 0.0117, 0.0009, 0.3967], ["Mg", "2a", 0.2316, 0.817, 0.9525], ["Mg", "2a", 0.3398, 1, 0.7331], ["Ti", "2a", 0.1024, 0.3174, 0.3765], ["Ti", "2a", 0.1094, 0.6823, 0.3776], ["Ti", "2a", 0.2237, 0.1882, 0.9571], ["Ti", "2a", 0.3194, 0.4984, 0.9359], ["Ti", "2a", 0.4449, 0.3125, 0.711], ["Ti", "2a", 0.4452, 0.6927, 0.7101], ["O", "2a", 0.0289, 0.0034, 0.5911], ["O", "2a", 0.0713, 0.6267, 0.9827], ["O", "2a", 0.0979, 0.3662, 0.9835], ["O", "2a", 0.1387, 0.1807, 0.7741], ["O", "2a", 0.1482, 0.8183, 0.7633], ["O", "2a", 0.1795, 0.3147, 0.5664], ["O", "2a", 0.1919, 0.6857, 0.5622], ["O", "2a", 0.2603, 0.1397, 0.3515], ["O", "2a", 0.2624, 0.8644, 0.3486], ["O", "2a", 0.2878, 0.5032, 0.7497], ["O", "2a", 0.4044, 0.3659, 0.3159], ["O", "2a", 0.4051, 0.0079, 0.9306], ["O", "2a", 0.4137, 0.6377, 0.3186], ["O", "2a", 0.4787, 0.1816, 0.1059], ["O", "2a", 0.4902, 0.8202, 0.1088]], "relaxed_in": "r²SCAN", "starting_structure": "a calculated one from the Materials Project"}, "ground_state": {"method": "r²SCAN", "program": "dft", "energy_above_hull_meV_per_atom": 0, "band_gap_eV": 3.4, "magnetic_order": "none"}, "notes_on_the_results": {"notes": ["Spin–orbit coupling doesn't change the gap in r²SCAN on this structure, and so is taken not to change HSE06's."], "on_the_method": {"known_error": "In our tests on 35 oxides of early transition metals to which it gave over 4 eV, HSE06's gap was always wider than the measured one, mostly an edge of absorption, by 1.0 eV on average."}}, "run_times": {"this_property": ["HSE06 single point with band energies (48 atoms, 12 k-points, bands at 8 k-points): 2.7 min on 16 vCPUs (AMD EPYC).", "r²SCAN+SOC single point with band energies (48 atoms, 20 k-points, with a search for the band edges over many further k-points): 5.2 min on 16 vCPUs (AMD EPYC).", "Together these used 2.1 vCPU-hours.", "Of these, the runs added for a study of the band edges with spin–orbit coupling (methods run: r²SCAN+SOC) used 83 vCPU-minutes.", "A calculation may also rest on runs that weren't added for it."]}}